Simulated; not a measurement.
{"formula": "CsRb2CaBr5", "space_group": "Immm", "property": "refractive index and optical absorption", "method": {"name": "r²SCAN+rVV10 by independent particles, moved to HSE06's gap, without excitons, local fields, phonons or spin–orbit coupling", "program": "dft", "known_error": "In our tests on 54 crystals with direct gaps over 1.2 eV, it missed the refractive index measured below the gap by 3% on average, while Abbe numbers were about a quarter too high, and absorption near the edge was often only half the measured."}, "notes": ["The onsets rest on HSE06's gap, which is too narrow in such halides, and leave out excitons, which lower a real edge and so take back part of that error. In our tests on five, that gap lay from 1.5 eV under the measured edge of absorption to 0.3 above it.", "The remaining notes are on the crystal's structure and ground state.", "The gap of a halide in r²SCAN+rVV10 is typically 25 to 35% too narrow, by our tests."], "caution": "Some of these results are doubtful; see the notes after them.", "values": {"refractive_index_at_long_wavelengths": 1.65, "electronic_permittivity": 2.72, "refractive_index_at_589_nm": 1.68, "refractive_index_at_589_nm_by_polarisation": {"along a": 1.68, "along b": 1.67, "along c": 1.68}, "birefringence_at_long_wavelengths": 0.011, "birefringence_at_589_nm": 0.013, "abbe_number": 36, "onset_of_direct_absorption_at_1_per_μm_eV": 5.41, "onset_above_band_gap_eV": 0.24, "onset_of_direct_absorption_at_10_per_μm_eV": 6.37, "direct_absorption_at_589_nm_per_μm": 0, "efficiency_of_an_ideal_solar_cell_0.5_μm_thick_by_direct_absorption_percent": 0.0}, "structure": {"cell": {"a": 5.492, "b": 7.955, "c": 16.292}, "sites": [["Cs", "2a", 0, 0, 0], ["Rb", "4j", 0.5, 0, 0.2938], ["Ca", "2c", 0.5, 0.5, 0], ["Br", "2d", 0.5, 0, 0.5], ["Br", "8l", 0, 0.2492, 0.372]], "relaxed_in": "r²SCAN+rVV10", "starting_structure": "a calculated one from the Alexandria database"}, "ground_state": {"method": "r²SCAN+rVV10", "program": "dft", "energy_above_hull_meV_per_atom": 27, "magnetic_order": "none"}, "notes_on_the_results": {"notes": ["Every transition is moved up by 0.65 eV, which makes the least direct gap 5.18 eV, as in HSE06. That is also its band gap, to within 0.02 eV.", "The transition across r²SCAN+rVV10's least direct gap, at Γ, is allowed: its Kane energy 2|p|²/m is 1.29 eV, as a mean over polarisations (0.00 along a, 3.9 along b and 0.00 along c). That is summed over the 2 transitions within about 0.03 eV of the lowest.", "Some polarisation reaches 1 per μm at 5.21 eV, and at 5.67 eV all of them do, a spread of 0.46 eV. By axis, it is first reached at 5.67 eV along a, 5.21 eV along b and 5.60 eV along c.", "Up to 12 eV, the mean ε₂, smoothed by 0.1 eV, has peaks of 3.1 at 7.0 eV and 3.5 at 9.1 eV.", "Spin–orbit coupling, which is left out, narrows the band gap by 0.06 eV, and may move the onsets by as much."]}, "run_times": {"this_property": ["HSE06 single point with band energies (9 atoms, 16 k-points, bands at 3 k-points): 12 s on 16 vCPUs (Intel Xeon).", "r²SCAN+rVV10 single point with independent-particle optics (9 atoms, 48 k-points, 101 bands, k·p interpolation between the k-points): 32 s on 4 vCPUs (AMD EPYC).", "r²SCAN+rVV10 single point with independent-particle optics (9 atoms, 48 k-points, 1 k-point for the optics, 37 empty bands): 21 s on 4 vCPUs (AMD EPYC).", "Together these used 6.7 vCPU-minutes."]}}